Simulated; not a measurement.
{"formula": "C12H26Cl2N6O12Pd", "space_group": "P-1", "property": "electric field gradients and quadrupole couplings", "method": {"name": "r²SCAN+rVV10", "program": "dft", "known_error": "In our tests on 74 crystals, 83 quadrupole couplings of various elements lay typically 10% from the measured ones, and within 25% four times in five, though small ones can be far off."}, "notes": ["The gradients are for atoms at rest. Vzz is the tensor's principal value of largest size. A coupling is the size of eQVzz/h, for the isotope's tabulated quadrupole moment Q (Stone, IAEA, INDC(NDS)-0833, 2021). A site's number counts its element's sites in the structure's order.", "Our tests had no ²H, and no ¹⁴N in a molecule. Where water or a CH₃, NH₃ or NH₄ group turns, a measured coupling is an average, and can be far smaller.", "The remaining notes are on the crystal's structure and ground state.", "In a crystal of molecules, the gap in r²SCAN+rVV10 was typically 35 to 45% narrower than by G₀W₀ in our tests."], "caution": "Some of these results are doubtful; see the notes after them.", "structure": {"cell": {"a": 8.021, "b": 8.288, "c": 9.151, "alpha": 66.85, "beta": 68.17, "gamma": 69.98}, "sites": [["N", "2i", 0.024, 0.7304, 0.1267], ["N", "2i", 0.2807, 0.9322, 0.9117], ["N", "2i", 0.3583, 0.3005, 0.794], ["H", "2i", 0.0058, 0.3225, 0.9428], ["H", "2i", 0.0587, 0.261, 0.6305], ["H", "2i", 0.0747, 0.4601, 0.6502], ["H", "2i", 0.2513, 0.5065, 0.1561], ["H", "2i", 0.2503, 0.6927, 0.2087], ["H", "2i", 0.2995, 0.7017, 0.8578], ["H", "2i", 0.3159, 0.986, 0.6611], ["H", "2i", 0.3292, 0.9628, 0.9841], ["H", "2i", 0.3757, 0.4556, 0.4753], ["H", "2i", 0.3784, 0.2654, 0.4303], ["H", "2i", 0.4813, 0.6845, 0.9349], ["H", "2i", 0.4393, 0.7382, 0.5013], ["H", "2i", 0.5115, 0.9864, 0.7101], ["Pd", "1a", 0, 0, 0], ["C", "2i", 0.0965, 0.3134, 0.7033], ["C", "2i", 0.2225, 0.6533, 0.1207], ["C", "2i", 0.302, 0.232, 0.689], ["C", "2i", 0.3332, 0.7334, 0.947], ["C", "2i", 0.3607, 0.0269, 0.7378], ["C", "2i", 0.4126, 0.3088, 0.5115], ["O", "2i", 0.0812, 0.3274, 0.117], ["O", "2i", 0.1053, 0.8488, 0.6478], ["O", "2i", 0.1428, 0.226, 0.3749], ["O", "2i", 0.2037, 0.0162, 0.235], ["O", "2i", 0.3179, 0.4626, 0.7696], ["O", "2i", 0.4437, 0.1901, 0.8919], ["Cl", "2i", 0.0794, 0.1785, 0.2712]], "relaxed_in": "r²SCAN+rVV10", "starting_structure": "a measured one from the Crystallography Open Database"}, "values": {"sites": {"N1": {"Vzz_1e21_V_per_m2": -4.86, "asymmetry": 0.55, "isotope": "14N", "quadrupole_coupling_size_MHz": 2.4, "highest_NQR_line_MHz": 2.13}, "N2": {"Vzz_1e21_V_per_m2": -4.93, "asymmetry": 0.53, "isotope": "14N", "quadrupole_coupling_size_MHz": 2.44, "highest_NQR_line_MHz": 2.15}, "N3": {"Vzz_1e21_V_per_m2": -3.32, "asymmetry": 0.06, "isotope": "14N", "quadrupole_coupling_size_MHz": 1.64, "highest_NQR_line_MHz": 1.25}, "H1": {"Vzz_1e21_V_per_m2": 2.88, "asymmetry": 0.14, "isotope": "2H", "quadrupole_coupling_size_MHz": 0.199, "highest_NQR_line_MHz": 0.156}, "H2": {"Vzz_1e21_V_per_m2": 2.56, "asymmetry": 0.07, "isotope": "2H", "quadrupole_coupling_size_MHz": 0.177, "highest_NQR_line_MHz": 0.135}, "H3": {"Vzz_1e21_V_per_m2": 2.58, "asymmetry": 0.08, "isotope": "2H", "quadrupole_coupling_size_MHz": 0.179, "highest_NQR_line_MHz": 0.137}, "H4": {"Vzz_1e21_V_per_m2": 2.66, "asymmetry": 0.06, "isotope": "2H", "quadrupole_coupling_size_MHz": 0.184, "highest_NQR_line_MHz": 0.14}, "H5": {"Vzz_1e21_V_per_m2": 2.65, "asymmetry": 0.06, "isotope": "2H", "quadrupole_coupling_size_MHz": 0.183, "highest_NQR_line_MHz": 0.14}, "H6": {"Vzz_1e21_V_per_m2": 2.61, "asymmetry": 0.04, "isotope": "2H", "quadrupole_coupling_size_MHz": 0.18, "highest_NQR_line_MHz": 0.137}, "H7": {"Vzz_1e21_V_per_m2": 2.59, "asymmetry": 0.07, "isotope": "2H", "quadrupole_coupling_size_MHz": 0.179, "highest_NQR_line_MHz": 0.137}, "H8": {"Vzz_1e21_V_per_m2": 3.13, "asymmetry": 0.1, "isotope": "2H", "quadrupole_coupling_size_MHz": 0.216, "highest_NQR_line_MHz": 0.167}, "H9": {"Vzz_1e21_V_per_m2": 2.81, "asymmetry": 0.04, "isotope": "2H", "quadrupole_coupling_size_MHz": 0.194, "highest_NQR_line_MHz": 0.148}, "H10": {"Vzz_1e21_V_per_m2": 2.73, "asymmetry": 0.04, "isotope": "2H", "quadrupole_coupling_size_MHz": 0.189, "highest_NQR_line_MHz": 0.143}, "H11": {"Vzz_1e21_V_per_m2": 2.68, "asymmetry": 0.07, "isotope": "2H", "quadrupole_coupling_size_MHz": 0.185, "highest_NQR_line_MHz": 0.142}, "H12": {"Vzz_1e21_V_per_m2": 2.68, "asymmetry": 0.03, "isotope": "2H", "quadrupole_coupling_size_MHz": 0.185, "highest_NQR_line_MHz": 0.141}, "H13": {"Vzz_1e21_V_per_m2": 2.54, "asymmetry": 0.08, "isotope": "2H", "quadrupole_coupling_size_MHz": 0.176, "highest_NQR_line_MHz": 0.136}, "Pd": {"Vzz_1e21_V_per_m2": null}, "C1": {"Vzz_1e21_V_per_m2": 2.76, "asymmetry": 0.75}, "C2": {"Vzz_1e21_V_per_m2": 3.22, "asymmetry": 0.31}, "C3": {"Vzz_1e21_V_per_m2": 3.78, "asymmetry": 0.13}, "C4": {"Vzz_1e21_V_per_m2": 3.23, "asymmetry": 0.35}, "C5": {"Vzz_1e21_V_per_m2": 2.76, "asymmetry": 0.66}, "C6": {"Vzz_1e21_V_per_m2": 1.69, "asymmetry": 0.12}, "O1": {"Vzz_1e21_V_per_m2": 19.9, "asymmetry": 0.06, "isotope": "17O", "quadrupole_coupling_size_MHz": 12.3, "highest_NQR_line_MHz": 3.7}, "O2": {"Vzz_1e21_V_per_m2": 19.5, "asymmetry": 0.05, "isotope": "17O", "quadrupole_coupling_size_MHz": 12.0, "highest_NQR_line_MHz": 3.61}, "O3": {"Vzz_1e21_V_per_m2": 19.7, "asymmetry": 0.03, "isotope": "17O", "quadrupole_coupling_size_MHz": 12.2, "highest_NQR_line_MHz": 3.66}, "O4": {"Vzz_1e21_V_per_m2": 19.6, "asymmetry": 0.03, "isotope": "17O", "quadrupole_coupling_size_MHz": 12.1, "highest_NQR_line_MHz": 3.64}, "O5": {"Vzz_1e21_V_per_m2": -22.1, "asymmetry": 0.56, "isotope": "17O", "quadrupole_coupling_size_MHz": 13.7, "highest_NQR_line_MHz": 3.89}, "O6": {"Vzz_1e21_V_per_m2": -22.3, "asymmetry": 0.58, "isotope": "17O", "quadrupole_coupling_size_MHz": 13.8, "highest_NQR_line_MHz": 3.91}, "Cl": {"Vzz_1e21_V_per_m2": 0.5, "asymmetry": 0.9, "Vzz_axis": "towards a neighbouring O", "isotope": "35Cl", "quadrupole_coupling_size_MHz": 0.98, "highest_NQR_line_MHz": 0.552}}}, "ground_state": {"method": "r²SCAN+rVV10", "program": "dft", "energy_above_hull_meV_per_atom": 561, "magnetic_order": "none"}, "notes_on_the_results": {"notes": ["In 10²¹ V/m², Vzz comes out as −4.78 (asymmetry 0.60) at Pd. That isn't given as a value, since it's what is left of large parts that cancel, on which our codes have disagreed.", "By Löwdin's projections, Cl's p orbital along the axis of Vzz holds 1.01 electrons, and the two across it 1.01 each on average. These counts move charge from anions to cations, so they compare only between sites with like neighbours, and to about 0.03 electron. In our tests an imbalance of under 0.2 electron followed the gradient poorly.", "Where the asymmetry is near 1, Vzz's sign and axis say little.", "The remaining notes are on the crystal's structure and ground state.", "Its volume ends 7% smaller than in the measured structure from which it began. The calculation leaves out thermal and zero-point expansion."]}, "run_times": {"this_property": ["r²SCAN+rVV10 single point with electric field gradients (59 atoms, 80 k-points): 29 s on 16 vCPUs (AMD EPYC).", "r²SCAN+rVV10 single point (59 atoms, 80 k-points): 39 s on 16 vCPUs (AMD EPYC).", "Together these used 18 vCPU-minutes."]}}